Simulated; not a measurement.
{"formula": "C12H12CdCl2N2O2", "space_group": "P-1", "property": "effective masses", "method": {"name": "r²SCAN+rVV10 without spin–orbit coupling or phonons, as the bare bands' conductivity masses, averaged over each edge's carriers at 300 K", "program": "The DFT code and BoltzTraP2 26.3.1", "known_error": "We have no test on bands as narrow as its holes', whose masses depend strongly on the functional, and whose real carriers often hop as small polarons, while in our tests the electrons' masses of 12 semiconductors were 8% off HSE06's."}, "notes": ["A carrier's mass is the harmonic mean over directions.", "The distance to the next band is the least at one k-point, among the states within 0.1 eV of the edge.", "Coordinates of k are in the reciprocal axes of the conventional cell.", "The remaining notes are on the crystal's structure and ground state.", "The gap in r²SCAN+rVV10 is typically 20 to 30% too narrow, by our tests."], "structure": {"cell": {"a": 3.853, "b": 7.893, "c": 9.94, "alpha": 84.09, "beta": 82.65, "gamma": 83.68}, "sites": [["N", "2i", 0.0152, 0.2154, 0.8044], ["H", "2i", 0.0288, 0.6018, 0.0533], ["H", "2i", 0.0793, 0.9075, 0.6972], ["H", "2i", 0.1955, 0.5969, 0.766], ["H", "2i", 0.184, 0.41, 0.3173], ["H", "2i", 0.4068, 0.6062, 0.1332], ["H", "2i", 0.3437, 0.7023, 0.5309], ["Cd", "1a", 0, 0, 0], ["C", "2i", 0.0201, 0.5129, 0.7345], ["C", "2i", 0.1206, 0.6152, 0.1507], ["C", "2i", 0.1922, 0.2409, 0.6866], ["C", "2i", 0.2687, 0.9464, 0.6127], ["C", "2i", 0.3564, 0.1147, 0.5943], ["C", "2i", 0.4128, 0.8327, 0.519], ["O", "2i", 0.2223, 0.4048, 0.6365], ["Cl", "2i", 0.4186, 0.178, 0.1001]], "relaxed_in": "r²SCAN+rVV10", "starting_structure": "a measured one from the Crystallography Open Database"}, "values": {"electron_mass_mₑ": 2.7, "electron_masses_by_direction_mₑ": {"at 7° from the normal to the bc plane": 1.4, "at 7° from [011]": 3.6, "at 9° from [01−1]": 8.6}, "electron_mass_within_layers_mₑ": 2.2, "electron_density_of_states_mass_mₑ": 2.7, "effective_density_of_conduction_states_at_300_K_per_cm3": 1.1e+20, "conduction_bottom_at": "zone-boundary point k = (0, 0, 0.5)", "distance_to_the_next_conduction_band_eV": 1.57, "hole_mass_mₑ": 4.8, "hole_masses_by_direction_mₑ": {"at 7° from [1−1−1]": 2.7, "at 15° from a": 5.3, "at 8° from [11−1]": 16}, "hole_mass_within_layers_mₑ": 4.8, "hole_density_of_states_mass_mₑ": 5.6, "effective_density_of_valence_states_at_300_K_per_cm3": 3.3e+20, "valence_top_at": "zone-boundary point k = (0.5, 0, 0)", "distance_to_the_next_valence_band_eV": 0.25}, "ground_state": {"method": "r²SCAN+rVV10", "program": "dft", "energy_above_hull_meV_per_atom": 215, "magnetic_order": "none"}, "run_times": {"this_property": ["r²SCAN+rVV10 single point with band energies, 5 runs (31 atoms, 36 k-points): from 15 s (bands at 81 k-points) to 20 s (bands at 320 k-points) on 16 vCPUs (AMD EPYC), summing to 86 s.", "BoltzTraP2, band interpolation and Boltzmann transport (31 atoms, 4 bands, 443 irreducible k-points): 7 s on 4 vCPUs (Intel Xeon).", "Together these used 23 vCPU-minutes."]}}